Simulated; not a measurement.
{"formula": "C5H4AgN2O6Re", "space_group": "P2_1/c", "property": "electric field gradients and quadrupole couplings", "method": {"name": "r²SCAN+rVV10", "program": "dft", "known_error": "In our tests on 74 crystals, 83 quadrupole couplings of various elements lay typically 10% from the measured ones, and within 25% four times in five, though small ones can be far off."}, "notes": ["The gradients are for atoms at rest. Vzz is the tensor's principal value of largest size. A coupling is the size of eQVzz/h, for the isotope's tabulated quadrupole moment Q (Stone, IAEA, INDC(NDS)-0833, 2021). A site's number counts its element's sites in the structure's order. The gradients are calculated with harder PAW data than usual, which can change the gradients at elements other than Re by about a tenth.", "Spin–orbit coupling is left out, which can move the gradients at and beside Re. In our tests it moved some heavy elements' by next to nothing, and Bi's in Bi₂Se₃ by over half.", "Our tests had no ²H, and no ¹⁴N in a molecule. Where water or a CH₃, NH₃ or NH₄ group turns, a measured coupling is an average, and can be far smaller.", "The remaining notes are on the crystal's structure and ground state.", "r²SCAN+rVV10 puts Cu's and Ag's filled d levels too high, so such a compound's gap is typically 0.6 to 1.1 eV too narrow, and can close."], "caution": "Some of these results are doubtful; see the notes after them.", "structure": {"cell": {"a": 5.795, "b": 11.776, "c": 14.517, "beta": 110.69}, "sites": [["Ag", "4e", 0.1725, 0.2432, 0.2018], ["Re", "4e", 0.3307, 0.5468, 0.8027], ["C", "4e", 0.0247, 0.7037, 0.028], ["C", "4e", 0.0287, 0.7019, 0.1245], ["C", "4e", 0.3225, 0.1908, 0.9218], ["C", "4e", 0.3264, 0.1896, 0.0179], ["C", "4e", 0.4743, 0.6314, 0.4012], ["O", "4e", 0.0654, 0.0199, 0.2233], ["O", "4e", 0.2455, 0.6489, 0.8702], ["O", "4e", 0.3023, 0.5864, 0.4295], ["O", "4e", 0.4753, 0.6273, 0.3175], ["O", "4e", 0.483, 0.5508, 0.1172], ["O", "4e", 0.4875, 0.6144, 0.7369], ["N", "4e", 0.1441, 0.2448, 0.8505], ["N", "4e", 0.152, 0.242, 0.0429], ["H", "4e", 0.1658, 0.6609, 0.0082], ["H", "4e", 0.1732, 0.6575, 0.1817], ["H", "4e", 0.1675, 0.5553, 0.3702], ["H", "4e", 0.4619, 0.1479, 0.901]], "relaxed_in": "r²SCAN+rVV10", "starting_structure": "a measured one from the Crystallography Open Database"}, "values": {"sites": {"Ag": {"Vzz_1e21_V_per_m2": -16.3, "asymmetry": 0.34}, "Re": {"Vzz_1e21_V_per_m2": 5.99, "asymmetry": 0.29, "Vzz_axis": "towards a neighbouring O", "isotope": "187Re", "quadrupole_coupling_size_MHz": 281, "highest_NQR_line_MHz": 82.9}, "C1": {"Vzz_1e21_V_per_m2": 4.24, "asymmetry": 0.7}, "C2": {"Vzz_1e21_V_per_m2": 4.49, "asymmetry": 0.65}, "C3": {"Vzz_1e21_V_per_m2": 4.23, "asymmetry": 0.62}, "C4": {"Vzz_1e21_V_per_m2": 2.8, "asymmetry": 0.56}, "C5": {"Vzz_1e21_V_per_m2": 4.36, "asymmetry": 0.63}, "O1": {"Vzz_1e21_V_per_m2": 3.97, "asymmetry": 0.19, "isotope": "17O", "quadrupole_coupling_size_MHz": 2.46, "highest_NQR_line_MHz": 0.733}, "O2": {"Vzz_1e21_V_per_m2": 2.74, "asymmetry": 0.65, "isotope": "17O", "quadrupole_coupling_size_MHz": 1.7, "highest_NQR_line_MHz": 0.476}, "O3": {"Vzz_1e21_V_per_m2": 12.5, "asymmetry": 0.25, "isotope": "17O", "quadrupole_coupling_size_MHz": 7.76, "highest_NQR_line_MHz": 2.3}, "O4": {"Vzz_1e21_V_per_m2": -13.7, "asymmetry": 0.11, "isotope": "17O", "quadrupole_coupling_size_MHz": 8.46, "highest_NQR_line_MHz": 2.53}, "O5": {"Vzz_1e21_V_per_m2": 2.12, "asymmetry": 0.51, "isotope": "17O", "quadrupole_coupling_size_MHz": 1.31, "highest_NQR_line_MHz": 0.377}, "O6": {"Vzz_1e21_V_per_m2": 2.62, "asymmetry": 0.95, "isotope": "17O", "quadrupole_coupling_size_MHz": 1.62, "highest_NQR_line_MHz": 0.433}, "N1": {"Vzz_1e21_V_per_m2": -7.89, "asymmetry": 0.5, "isotope": "14N", "quadrupole_coupling_size_MHz": 3.9, "highest_NQR_line_MHz": 3.41}, "N2": {"Vzz_1e21_V_per_m2": -8.19, "asymmetry": 0.51, "isotope": "14N", "quadrupole_coupling_size_MHz": 4.05, "highest_NQR_line_MHz": 3.56}, "H1": {"Vzz_1e21_V_per_m2": 2.58, "asymmetry": 0.04, "isotope": "2H", "quadrupole_coupling_size_MHz": 0.179, "highest_NQR_line_MHz": 0.136}, "H2": {"Vzz_1e21_V_per_m2": 2.54, "asymmetry": 0.07, "isotope": "2H", "quadrupole_coupling_size_MHz": 0.175, "highest_NQR_line_MHz": 0.134}, "H3": {"Vzz_1e21_V_per_m2": 2.5, "asymmetry": 0.12, "isotope": "2H", "quadrupole_coupling_size_MHz": 0.173, "highest_NQR_line_MHz": 0.135}, "H4": {"Vzz_1e21_V_per_m2": 2.62, "asymmetry": 0.05, "isotope": "2H", "quadrupole_coupling_size_MHz": 0.181, "highest_NQR_line_MHz": 0.138}}}, "ground_state": {"method": "r²SCAN+rVV10", "program": "dft", "energy_above_hull_meV_per_atom": 213, "magnetic_order": "none"}, "notes_on_the_results": {"notes": ["By Löwdin's projections, Re's d orbitals hold 4.61 electrons, and dxy + dx²−y² − (dxz + dyz)/2 − dz² is 0.00, with z along the axis of Vzz. These counts move charge from anions to cations, so they compare only between sites with like neighbours, and to about 0.03 electron. A positive imbalance makes Vzz more positive, but uneven p orbitals, which aren't counted, often outweigh it.", "Where the asymmetry is near 1, Vzz's sign and axis say little."]}, "run_times": {"this_property": ["r²SCAN+rVV10 single point with electric field gradients (76 atoms, 48 k-points, 800 eV cutoff): 99 s on 16 vCPUs (AMD EPYC).", "r²SCAN+rVV10 single point (76 atoms, 48 k-points): 2.1 min on 16 vCPUs (Intel Xeon).", "Together these used 61 vCPU-minutes."]}}